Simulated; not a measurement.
{"formula": "LaSiBO5", "space_group": "P3_1", "property": "point defect", "of": {"defect": "Zr on La's site"}, "method": {"name": "r²SCAN supercell at one k-point, searched from several starting structures in PBEsol, corrected for its size, and set against HSE06's band edges", "program": "VASP 6.6.1, with our DFT code for the band edges and the permittivity, and pydefect 0.10.1 for the correction"}, "notes": ["Charges from +1 to −1 were calculated, in a supercell of 72 atoms whose images lie 9.6 Å apart. There, at one mean-value k-point, away from Γ, VASP relaxed eleven defect structures with PBEsol, and then, with r²SCAN, the best at each charge that the defect held. A relaxation stops, often at its first step in the second functional, once it is predicted to gain under 4 meV more in the first or 8 meV in the second, and that gain is counted. One that runs out of steps may have up to 50 meV left. The size correction (after Kumagai and Oba) uses a static permittivity of 10.4 to 11.8 by axis.", "Only the nearest neighbours are listed, so longer bonds may be left out.", "The remaining notes are on the crystal's structure and ground state.", "The gap in r²SCAN is typically 20 to 30% too narrow, by our tests."], "caution": "Some of these results are doubtful; see the notes after them.", "structure": {"cell": {"a": 6.89, "c": 6.738}, "sites": [["La", "3a", -0.0008, 0.4093, 0], ["Si", "3a", -0.002, 0.4135, 0.5016], ["B", "3a", 0.1011, 0.1133, 0.3123], ["O", "3a", -0.0513, 0.9476, 0.4518], ["O", "3a", 0.1348, 0.6068, 0.6611], ["O", "3a", 0.1532, 0.3465, 0.361], ["O", "3a", 0.3324, 0.1414, 0.3137], ["O", "3a", 0.5458, 0.3987, 0.6716]], "relaxed_in": "r²SCAN", "starting_structure": "a measured one from the Crystallography Open Database"}, "values": {"stable_charges": null, "transition_levels": null, "formation_energy_with_fermi_level_at_valence_band_top_eV": null, "formation_energy_with_fermi_level_in_mid_gap_eV": null}, "ground_state": {"method": "r²SCAN", "program": "our DFT code", "energy_above_hull_meV_per_atom": 0, "magnetic_order": "none"}, "notes_on_the_results": {"notes": ["The band edges are HSE06's, by our DFT code, 7.2 eV apart. Aligned by the mean electrostatic potential, HSE06's valence-band top lies 0.86 eV below r²SCAN's, and its conduction-band bottom 1.05 eV above r²SCAN's, whose gap is 5.28 eV with the supercell's settings. Unless it is said below, a deep level stays put while those edges move, so its depth changes by that edge's shift.", "The defect's levels aren't settled, since at a charge of −1 a run didn't finish or didn't settle.", "The study goes on without counting those runs of the defect, so none of the numbers below is settled. As the Fermi level rises through the gap, the defect's charge goes from +1 to 0, then −1. (+1/0) lies 4.22 eV above the valence-band top and 2.96 eV below the conduction-band bottom. (0/−1) lies 6.56 eV above the valence-band top and 0.62 eV below the conduction-band bottom. A missing state could only deepen the donor level.", "At a charge of +1, it has 9 O at 2.21 to 2.81 Å, where La had 9 O at 2.41 to 2.77 Å. At a charge of 0, with one unpaired electron and 94% of the atoms' spin on one Zr, it has 8 O at 2.22 to 2.62 Å, where La had 9 O at 2.41 to 2.77 Å (of which 1 O is now 3.11 Å away). At a charge of −1, it has 8 O at 2.20 to 2.75 Å, where La had 9 O at 2.41 to 2.77 Å (of which 1 O is now 3.20 Å away), and lies 0.3 Å off the site.", "Formation energy, not settled: 2.06 eV with the Fermi level in mid-gap (−1.53 eV at the valence-band top and 2.07 eV at the conduction-band bottom), under the conditions of growth that favour the defect most, with chemical potentials, counted from the elements at 0 K, of −3.05 eV for Zr and −4.12 eV for La, in equilibrium with solid SiO₂ from the Materials Project, solid B₆O from the Materials Project, solid LaB₅O₉ from the Materials Project and solid ZrSiO₄ from the Materials Project. Where the energy is below zero, the defect would form until it had moved the Fermi level.", "At a charge of 0 the defect can capture a hole from the valence-band top, which frees 4.22 eV. Its luminescence isn't settled, since its levels aren't, so these numbers are only for information. The atoms then move, by 3.2 amu^½ Å in mass-weighted distance, and give 1.05 eV to phonons, so the emission peaks at 3.16 eV. Of that relaxation, 0.45 eV is the correction for the cell's size, mostly for the ions' polarisation beyond it. The motion and its forces are only those within the cell. By the forces that set off that motion, the phonons' mean energy is 75 meV, and so the Huang–Rhys factor is 14. That makes the band 0.66 eV wide at half its height in the cold, and 0.70 eV at 300 K. The two states' parabolas cross 2.4 eV up, which is the classical barrier to capture without light. Any error in HSE06's gap passes into these energies.", "At a charge of −1 at least one starting structure didn't settle, or rearranged the whole cell, and is left out. Where Zr has a partly filled d or f shell, its levels are less sure, since r²SCAN misplaces such a shell. Much of the conduction-band bottom lies on La, whose 4f levels r²SCAN misplaces, so the defect's levels are less sure than usual. (0/−1) lies inside r²SCAN's own conduction band, and is in the gap only if it really stays put while that edge moves to HSE06's.", "The remaining notes are on the crystal's structure and ground state.", "The crystal's relaxation moved far from the starting structure."], "on_the_method": {"known_error": "Twenty donors' levels were 0.15 eV from measured ones on average, but the seven deeper than 0.1 eV were 0.4 off and the worst 1.4; formation energies were 0.5 eV off for Schottky and Frenkel pairs, nearly all in halides, and a like calculation of neutral oxygen vacancies was 0.8 eV off."}}, "run_times": {"this_property": ["Our DFT code, r²SCAN single point (24 atoms, 4×4×4 k-mesh): 14 s on 4 vCPUs (AMD EPYC).", "Our DFT code, HSE06 single point with band energies (24 atoms, 18 k-points, bands at 6 k-points): 1.7 min on 16 vCPUs (AMD EPYC).", "Our DFT code, r²SCAN single point with band energies (24 atoms, 81 k-points, bands at 4 k-points): 20 s on 4 vCPUs (AMD EPYC).", "Our DFT code, r²SCAN DFPT Γ-point phonons, permittivity and Born charges with their ground state (24 atoms, 4×4×4 k-mesh, further k-points of its own for the field's response): 64 s on 16 vCPUs (AMD EPYC).", "pydefect, finite-size charge corrections, 11 runs: 2 to 4 s each on 4 vCPUs, summing to 28 s.", "Its runs, timed or not, include those on the perfect crystal, and any on an element, but not those behind its hull of competing phases."]}}